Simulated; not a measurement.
{"formula": "CdO", "space_group": "Pm-3m", "property": "relaxed structure and formation energy", "method": {"name": "r²SCAN", "program": "dft", "known_error": "On oxides and halides in our tests, it missed measured formation enthalpies by 0.07 eV per atom and volumes by 1% on average. Its competing phases and elements may have used one too. Put on one zero, their energies agreed within 0.13 meV per atom in nine of ten, but about one magnetic run in fifty ended in another state."}, "notes": ["A learned potential took the relaxation's first steps, and DFT finished it. No distortion of lower symmetry was looked for, except any that an order of spins or orbitals brings, so the crystal may be unstable against one.", "The hull is built from a list of measured and predicted phases of these elements, in the same method. Most of those were relaxed by a learned potential and then loosely by DFT, which in a few left the potential's cell as it was.", "The states at the Fermi level are averaged over about 0.1 eV.", "The formation energy is relative to hcp Cd and O₂ molecules."], "caution": "Some of these results are doubtful; see the notes after them.", "structure": {"cell": {"a": 2.889}, "sites": [["Cd", "1a", 0, 0, 0], ["O", "1b", 0.5, 0.5, 0.5]], "relaxed_in": "r²SCAN", "before_relaxation": {"source": "a calculated one from the Materials Cloud three-dimensional crystals database, as copied in the data set Massive Atomic Diversity", "space_group": "Pm-3m", "cell": {"a": 2.884}, "sites": [["Cd", "1a", 0, 0, 0], ["O", "1b", 0.5, 0.5, 0.5]]}}, "values": {"formation_energy_eV_per_atom": -0.833, "energy_above_hull_meV_per_atom": 424, "cohesive_energy_eV_per_atom": 2.79, "band_gap_eV": 0.0, "states_at_fermi_level_per_eV_per_atom": 0.06, "unenhanced_sommerfeld_coefficient_mJ_per_K2_per_mol_of_atoms": 0.14, "density_g_per_cm3": 8.85, "volume_Å3_per_atom": 12.05, "magnetic_order": "none", "dimensions_of_bonding": 3, "is_polar": false, "nearest_neighbours_Å": {"Cd–O": 2.5}, "neighbours": {"Cd": "8 O at 2.50 Å and 6 Cd at 2.89 Å [CdO₈ cube]", "O": "8 Cd at 2.50 Å"}, "lowest_mixture_of_other_formulas": [{"formula": "Cd4O3", "space_group": "R-3m", "share_of_atoms": 0.7, "formation_energy_eV_per_atom": -1.024, "structure_is_from": "Alexandria"}, {"formula": "CdO2", "space_group": "Pa-3", "share_of_atoms": 0.3, "formation_energy_eV_per_atom": -0.67, "structure_is_from": "the Materials Project"}], "energy_above_that_mixture_meV_per_atom": 85}, "measured": ["Measured on CdO (rocksalt, Fm-3m): band gap 0.84 eV (300 K, indirect).", "Measured on CdO (rocksalt, Fm-3m): cohesive energy 3.2 eV per atom.", "Measured on CdO (Fm-3m): cohesive energy 3.209 eV per atom.", "Measured on CdO (Fm-3m): density 8.15 g/cm³ (293 K, crystalline).", "Measured on CdO (cubic, Fm-3m): density 8.192 g/cm³.", "Measured on CdO (monteponite, Fm-3m): density 8.2386 g/cm³ (X-ray).", "Measured on CdO (fcc, Fm-3m): formation enthalpy -258.2 kJ/mol (298 K).", "Measured on CdO (monteponite, Fm-3m): formation enthalpy -61.7 kcal/mol (298 K).", "Measured on CdO (NaCl structure, Fm-3m): formation enthalpy -61 kcal/mol.", "Measured on CdO (Fm-3m): optical gap 2.1 eV (mostly optical values, may exceed electronic gap).", "Measured on CdO (Fm-3m): optical gap 2.3 eV.", "Measured on CdO (Fm-3m): volume 12.94 Å³/atom (diffraction).", "Measured on CdO (Fm-3m): volume 12.95 Å³/atom (diffraction)."], "notes_on_the_results": {"notes": ["In a separate calculation of its elastic constants at 0 K, a strain lowered the structure's energy, so it came out mechanically unstable. These values are for it undistorted.", "The crystal lies 424 meV per atom above another structure of this formula, a measured one (COD 9006671) in space group Fm-3m. That structure has a formation energy of −1.257 eV per atom and 13.0 Å³ per atom, and is listed with 2 atoms in its primitive cell. On its own mesh of k-points, that structure's gap is 0.1 eV in r²SCAN (a full calculation, which looks between those k-points, may find it up to 1 eV narrower, or closed).", "No lower state came from starting with parallel spins.", "Its electrons could fill whole bands, but these overlap the next by at least 0.93 eV."]}, "run_times": {"relaxation_and_ground_state": ["r²SCAN single point, 4 runs (2 atoms): from 3 s (686 k-points, light settings) to 8 s (686 k-points, spin-polarised, light settings) on 4 vCPUs, summing to 20 s.", "r²SCAN relaxation, 2 runs (2 atoms): 4 s (8,788 k-points, 2 steps) and 11 s (3,456 k-points, 5 steps) on 4 vCPUs (AMD EPYC).", "r²SCAN single point with band energies (2 atoms, 2,048 k-points, bands at 288 k-points): 4 s on 4 vCPUs (Intel Xeon 6975P-C).", "Together these used 2.6 vCPU-minutes."]}}